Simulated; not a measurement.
{"formula": "CuZnGaSe3", "space_group": "Cm", "property": "point defect", "of": {"defect": "N on Se's site", "site": ["Se", "2a", 0.1636, 0, 0.4212]}, "method": {"name": "DD-RSH-CAM supercell at one k-point, with the atoms held where r²SCAN left them after a search in PBEsol, and corrected for its size", "program": "VASP 6.6.1, with our DFT code for the band gap and the permittivities, our DFT code for the step to the valence-band top, and pydefect 0.10.1 for the correction", "known_error": "Four deep acceptors' levels were 0.4 to 1.2 eV deeper than measured. Any check of this hybrid's levels against measurement, here or in the notes, used r²SCAN's step from the supercell's highest filled level to the valence-band top. None was repeated with the hybrid's own step, which is used here. That step is calculated in our DFT code, and is taken to be the same in VASP."}, "notes": ["Those differ slightly, which adds to the error of any difference between the runs, and can by itself fail a check.", "Only the nearest neighbours are listed, so longer bonds may be left out.", "The remaining notes are on the crystal's structure and ground state.", "r²SCAN puts Cu's and Ag's filled d levels too high, so such a compound's gap is typically 0.6 to 1.1 eV too narrow, and can close."], "caution": "Some of these results are doubtful; see the notes after them.", "structure": {"cell": {"a": 13.153, "b": 3.971, "c": 5.63, "beta": 115.33}, "sites": [["Cu", "2a", 0, 0, 0], ["Zn", "2a", 0.3358, 0, 0.3422], ["Ga", "2a", 0.6635, 0, 0.6838], ["Se", "2a", 0.1636, 0, 0.4212], ["Se", "2a", 0.4996, 0, 0.763], ["Se", "2a", 0.8347, 0, 0.0857]], "relaxed_in": "r²SCAN", "starting_structure": "a calculated one from the Materials Project"}, "values": {"host_band_gap_eV": 1.73, "stable_charges": [0, -1], "transition_levels": [{"charges": "0/-1", "above_valence_band_eV": 0.44, "below_conduction_band_eV": 1.28}]}, "ground_state": {"method": "r²SCAN", "program": "our DFT code", "energy_above_hull_meV_per_atom": 15, "magnetic_order": "none"}, "notes_on_the_results": {"notes": ["Charges from +1 to −1 were calculated, in a supercell of 48 atoms whose images lie 9.7 Å apart. There, at one mean-value k-point, away from Γ, VASP relaxed ten defect structures with PBEsol, and then, with r²SCAN, the best at each charge that the defect held. A relaxation stops, often at its first step in the second functional, once it is predicted to gain under 4 meV more in the first or 8 meV in the second, and that gain is counted. One that runs out of steps may have up to 50 meV left. The size correction (after Kumagai and Oba) uses a static permittivity of 10.3 to 10.9 by axis, from our DFT code's perturbation theory with r²SCAN. That functional gives this crystal a direct gap of only 0.43 eV, so the permittivity is a rough one, from a coarse k-mesh that avoids the points of high symmetry. Of three sites it is on the one that is lowest at a charge of −1, by 0.07 and 0.32 eV in PBEsol. Its other charges were started only there, and on another site its levels may differ.", "VASP then ran DD-RSH-CAM on two of the defect's structures and on the perfect cell, with the atoms held. Those are the states that were stable in r²SCAN or might become so, and the hybrid hasn't tested any other charge. The valence-band top is the perfect cell's highest level, moved by DD-RSH-CAM's own step from its k-point to the true top, and the gap of 1.7 eV is DD-RSH-CAM's by our DFT code. The step from the perfect cell's highest filled level to the valence-band top is 0.53 eV, by two DD-RSH-CAM runs in our DFT code on r²SCAN's structures: the perfect supercell at its one k-point, and the crystal's own cell on a k-mesh. Having only one k-point shifts that level, usually downwards through the exact exchange, and counting the step from it cancels that error. DD-RSH-CAM's share of exact exchange falls from 100% at short range to 12% at long range, which is the inverse of the crystal's electronic permittivity, and is half way between at 0.4 Å. In our tests DD-RSH-CAM gives Cu₂O its measured gap, but makes those of CuCl, CuBr and CuI 0.5 to 0.8 eV too wide.", "As the Fermi level rises through the gap, the defect's charge goes from 0 to −1. (0/−1) lies 0.44 eV above the valence-band top and 1.28 eV below the conduction-band bottom. No positive state was found to be stable in the gap.", "Counting from the valence-band top, the study from r²SCAN's energies, in HSE06's gap of 1.2 eV, has (0/−1) shallow, about 0.045 eV from the valence-band top by a hydrogen-like model.", "At a charge of −1, it has 2 Ga at 1.97 Å, 1 Cu at 2.00 Å and 1 Zn at 2.00 Å, where Se had 1 Cu at 2.43 Å, 2 Ga at 2.48 Å and 1 Zn at 2.49 Å. At a charge of 0, with one unpaired electron and 88% of the atoms' spin on one Cu, it has 2 Ga at 1.97 Å, 1 Cu at 1.99 Å and 1 Zn at 2.01 Å, where Se had 1 Cu at 2.43 Å, 2 Ga at 2.48 Å and 1 Zn at 2.49 Å.", "At a charge of 0, DD-RSH-CAM leaves a force of 1.0 eV/Å, net of any in the perfect cell, on an atom, so that state might gain up to some tenths of an eV by relaxing."]}, "run_times": {"this_property": ["Our DFT code, r²SCAN DFPT permittivity and Born charges with their ground state (6 atoms, 320 k-points, further k-points of its own for the field's response): 58 s on 16 vCPUs (AMD EPYC).", "Our DFT code, RPA@r²SCAN dielectric matrix at one q-point with its ground state (6 atoms, 6 k-points, 1,193 empty bands, 150 eV screening cutoff): 32 s on 16 vCPUs (AMD EPYC).", "Our DFT code, DD-RSH-CAM single point (6 atoms, 135 k-points): 93 s on 16 vCPUs (AMD EPYC).", "Our DFT code, DD-RSH-CAM's screened stand-in single point with band energies (6 atoms, 135 k-points, bands at 3 k-points): 2.2 min on 16 vCPUs (AMD EPYC).", "Our DFT code, r²SCAN single point (6 atoms, 64 k-points): 9 s on 4 vCPUs (AMD EPYC).", "Our DFT code, HSE06 single point with band energies (6 atoms, 135 k-points, bands at 3 k-points): 2.0 min on 16 vCPUs (AMD EPYC).", "Our DFT code, r²SCAN single point with band energies (6 atoms, 135 k-points, bands at 4 k-points): 13 s on 4 vCPUs (AMD EPYC).", "Our DFT code, r²SCAN DFPT permittivity and Born charges with their ground state (6 atoms, 72 k-points): 1.7 min on 16 vCPUs (AMD EPYC).", "Our DFT code, r²SCAN DFPT Γ-point phonons with their ground state (6 atoms, 72 k-points): 6.8 min on 16 vCPUs (AMD EPYC).", "pydefect, finite-size charge corrections, 11 runs: 2 to 3 s each on 4 vCPUs, summing to 28 s.", "Our DFT code, DD-RSH-CAM single point of the perfect supercell for the step to the valence-band top (48 atoms, 1 k-point): 52 s on 16 vCPUs (Intel Xeon).", "Our DFT code, DD-RSH-CAM single point with band edges for the step to the valence-band top (6 atoms, 175 k-points): 21 s on 16 vCPUs (Intel Xeon).", "Its runs, timed or not, include those on the perfect crystal, and the semilocal search for the defect's structures."]}}